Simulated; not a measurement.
{"formula": "Gd2VZnAs2O2", "space_group": "P-4m2", "property": "band gap", "method": {"name": "HSE06, without phonons or spin–orbit coupling", "program": "dft", "known_error": "In our tests HSE06 and r²SCAN disagreed on which magnets are half-metals, as on Co₂MnSi and Co₂FeSi, and we have no test of one spin's gap against measurement."}, "notes": ["HSE06 exaggerates a metal's splitting of the spins, and can make a half-metal of one that really has no such gap, or no moments.", "The calculation keeps the crystal's symmetry, so it could miss a gap that needs orbitals or charges to order, or atoms to pair.", "The remaining notes are on the crystal's structure and ground state.", "r²SCAN can give a metal moments that are too large, or that the real one lacks, and can choose the wrong order."], "caution": "The crystal's structure or ground state is in some doubt; see the notes after the results.", "values": {"band_gap_eV": 0.0, "gap_of_one_spin_eV": 2.02}, "structure": {"cell": {"a": 3.977, "c": 8.901}, "sites": [["Gd", "2g", 0, 0.5, 0.3744], ["V", "1a", 0, 0, 0], ["Zn", "1b", 0.5, 0.5, 0], ["As", "2g", 0, 0.5, 0.8224], ["O", "1c", 0.5, 0.5, 0.5], ["O", "1d", 0, 0, 0.5]], "relaxed_in": "r²SCAN", "starting_structure": "a calculated one from the Open Quantum Materials Database"}, "ground_state": {"method": "r²SCAN", "program": "dft", "energy_above_hull_meV_per_atom": 56, "band_gap_eV": 0.0, "magnetic_order": "ferrimagnetic", "kind_of_order_is_decided_in_this_method": false}, "notes_on_the_results": {"notes": ["It is a half-metal in HSE06: the minority spin has a gap of 2.02 eV, with the Fermi level about 1.8 eV above the gap's lower edge.", "In r²SCAN it isn't a half-metal.", "The remaining notes are on the crystal's structure and ground state.", "The magnetic order is undecided, since the lowest states are too close to rank with confidence.", "In its magnetic order, a distortion shifts atoms by up to 0.03 Å, which is averaged out in the structure that is given."]}, "run_times": {"this_property": ["HSE06 single point with band energies, 3 runs (8 atoms, 147 k-points, spin-polarised): from 1.7 min (bands at 1 k-point) to 2.1 min (bands at 12 k-points) on 16 vCPUs (Intel Xeon), summing to 5.6 min.", "PBEsol+U single point, 3 runs (8 atoms, 18 k-points, spin-polarised): 16 to 24 s each on 4 vCPUs (Intel Xeon), summing to 57 s.", "PBEsol+U search for the lowest filling of the orbitals (8 atoms, 18 k-points, spin-polarised, light settings): 2.1 min on 4 vCPUs (Intel Xeon).", "PBEsol+U single point (8 atoms, 18 k-points, spin-polarised): 12 s on 4 vCPUs (Intel Xeon).", "Together these used 1.7 vCPU-hours."]}}